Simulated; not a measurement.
{"film": "amorphous Ga–Zn oxide (Ga:Zn = 1:1)", "defect": "two H in an oxygen vacancy", "method": "Plane-wave PAW DFT in VASP 6.6.1, with the potentials In_d, Ga_d_GW, Zn, O and H, at 450 eV, in a periodic amorphous cell of about 72 metal atoms, made self-consistent at the one k-point (¼, ¼, ¼). Each run begins with a rough one in PBEsol, which in a charged cell gives a BRMIX warning, as it starts from neutral atoms. Every run is a single point at a structure that r²SCAN relaxed in our DFT code, in a cell that a learned potential had quenched. A defect's structure is a minimum from a search about one site. It needn't be the lowest there, nor its charge the stable one. The cell has one defect for about 100 O, and a uniform background cancels any charge. Its O are matched to the perfect film's by the least movement, which also names any vacant site, and a distance from the defect is from the nearest of that site and its H. r²SCAN and LAK are meta-GGAs, and HSE06 is a screened hybrid. A shift is a core electron's binding energy, as XPS sees it, less its element's mean in the perfect cell. An initial-state shift has no hole, and is that of the depth of r²SCAN's 1s level, for the metals too. A shift with the hole comes from the cost in total energy of taking an electron from one atom's O 1s, In 3d, Ga 2p or Zn 2p shell and out of the cell, while the valence electrons relax, without spin, and the atoms and the other core electrons are held. That cost less the 1s level's depth is set against its mean over eight O, or two atoms of that metal, drawn at random from the perfect cell, and the difference is added to the initial-state shift. A defect's cell is aligned with the perfect one on the levels of the half of the atoms that lie furthest from the defect. The atoms described are any hydroxyl's O, the nearest metal to any H on metal and, where electrons are trapped, the nearby metal or pair of metals whose spheres gain most s electrons in r²SCAN. Beside an H, those must also match the metals that hold the electrons in our DFT code. If that leaves no O or no metal, the most changed one is added, which is that within 4 Å whose 1s level the defect moves most, up or down. In, Ga and Zn count as bonded to O within 2.65, 2.35 and 2.5 Å, and to H within 2.45, 2.2 and 2.25, and H to O within 1.3.", "film's_making": "The film is modelled by 8 cubic, periodic and stoichiometric cells of 162 atoms, with no surface and no hydrogen of their own. A learned potential cooled each from a melt, at 10 K/ps from 1,900 to 700 K, at no pressure. r²SCAN relaxed the cells to zero pressure, though a cube keeps a shear stress of about 1 GPa, and aged them: it put a vacancy (neutral, and +2) or a proton at each O, or a hydride beside each metal atom, relaxed, undid that and relaxed again, and kept any form that was over 0.04 eV lower with no O–O or metal–metal bond. A wider search can still find lower ones. A sputtered or ALD film isn't made so, and its structure may differ.", "known_errors": "An initial-state shift can have the wrong sign beside a defect: in our first 450 or so defects, r²SCAN's hole added 0.4 to 1.0 eV at a hydroxyl, and took 0.3 to 1.0 eV from a metal with trapped electrons, 0.2 ± 0.1 from a hydride's metal and 0.1 ± 0.2 from an O beside a vacancy. Beside a charged defect that was alone, with no free carriers, the shifts would be roughly 0.2 eV higher for each positive charge and lower for each negative one, which can be 100% of them, and that isn't added. The few drawn atoms leave the zero of the shifts with a hole unsure by about 0.04 eV, or 8% of a shift of 0.5 eV. In five defects' cells, a cutoff of 600 eV or four k-points moved r²SCAN's shifts by at most 0.01 eV, or 2% of their mean size. Between gases, such shifts were within about 5% of those of PySCF with all electrons, though each metal had only two or three gases. No larger cell was tried, and no second code has repeated a film.", "lab_check": "Against hydroxyls' measured O 1s shifts in eight crystalline hydroxides and oxyhydroxides, r²SCAN's were 14% (0.16 eV) off on average, mostly too small, which passes our bar of 25%. LAK's and HSE06's were 12% off. In amorphous InGaZnO₄, ZnGa₂O₄ and ZnAl₂O₄, seven separations of O 1s from a metal's line, less the same in that metal's own oxide, were 92% (0.23 eV) off in r²SCAN, which misses that bar, though the sources themselves scatter by 0.1 to 0.3 eV. The shifts of metal–metal bonds in GaSe and InSe had the right sign and were 33% too small, but are too few for a test. No shift at a vacancy or a hydride was checked.", "series": "XPS shifts: pairs of H in oxygen vacancies in amorphous Ga–Zn oxide (Ga:Zn = 1:1)", "cell": {"name": "cell 5, site 101", "atoms_with_no_defect": "Ga36 Zn36 O90", "side_Å": 12.7, "film's_density_g/cm³": 5.17}, "charge": "+2", "hydrogen_is": "one H on metal and a hydroxyl", "metals_about_the_vacant_site_in_the_perfect_film": "Ga2Zn", "atoms_within_4_Å_of_the_defect_or_described_below,_by_their_numbers_in_this_cell,_xyz_in_Å": "the vacant site: -0.14 0.21 -0.33; H 161: 0.00 0.00 0.00; H 162: 2.22 -2.24 0.47; O 120: 1.54 -2.88 0.22; Ga 26: 0.00 1.14 1.21; Zn 70: -1.44 -0.88 -0.36; Ga 17: 1.63 -4.32 1.41; O 109: 3.88 -2.40 2.36; Zn 60: 1.54 -3.40 -1.76; O 81: -1.59 -0.44 -2.44; O 119: -2.80 0.58 -0.22; O 114: -0.99 0.51 2.60; O 156: -1.14 2.61 0.94; O 135: 1.66 1.72 1.62; O 137: 4.95 -1.22 -0.27; Ga 23: 0.08 -0.44 -3.28; O 93: 0.97 1.25 -3.03; Ga 35: -2.61 1.14 -2.01; Ga 30: 5.33 -2.21 1.24; O 129: -1.71 -2.71 -0.46; O 76: 3.35 -3.51 -2.35; O 96: 1.01 3.40 -0.70; O 132: 2.89 -5.56 0.99; Zn 68: 3.63 -0.67 3.17; O 107: 1.92 -4.23 3.25; Zn 47: 4.64 -2.08 -1.99; Ga 18: -2.91 2.04 0.96; O 75: -0.53 -2.51 2.76; O 149: -1.77 2.73 -2.31; O 131: 1.25 -1.79 -3.01; O 150: -0.17 -4.97 1.21; Zn 63: 0.46 3.19 -2.50; Zn 43: 2.64 2.75 0.15; Ga 3: -1.41 -1.06 3.42; Ga 24: 4.84 0.56 0.15; O 158: 0.92 -5.24 -1.57; O 118: 4.36 0.63 1.91; Zn 44: -1.41 -3.42 1.34; Zn 67: 4.69 -5.18 1.42; Zn 53: 3.74 -3.93 3.72; Zn 71: 2.96 1.01 -2.68", "about_this_form": ["The film doesn't go back once this defect is undone, so its changes include a lasting rearrangement."], "atoms": [{"line": "O 1s of atom 120", "is": "a hydroxyl's O", "neighbours_(and_how_many_O_each_metal_has)": "Ga at 1.87 Å (4 O), Zn at 2.04 Å (4 O); H at 0.967 Å", "from_the_defect_Å": 0.97, "in_the_perfect_film": "Ga at 1.83 Å (4 O), Zn at 1.90 Å (3 O), Zn at 1.96 Å (4 O)", "moved_from_there_Å": 0.24, "initial-state_shift_in_r²SCAN_eV": 0.74, "of_which_the_change_from_the_perfect_film_eV": 1.04, "shift_with_the_hole_eV": {"r²SCAN": 1.57, "LAK": 1.68, "HSE06": 1.61}}, {"line": "Ga 2p of atom 26", "is": "the nearest metal to an H on metal", "neighbours": "O at 1.81, 1.82 and 1.88 Å; H at 1.66 Å; nearest metal Zn at 2.93 Å", "from_the_defect_Å": 1.66, "in_the_perfect_film": "O at 1.82, 1.82, 1.84 and 1.89 Å; nearest metal Ga at 3.03 Å", "moved_from_there_Å": 0.12, "initial-state_shift_in_r²SCAN_eV": 0.63, "of_which_the_change_from_the_perfect_film_eV": 0.57, "shift_with_the_hole_eV": {"r²SCAN": 0.45, "LAK": 0.47, "HSE06": 0.48}}], "other_atoms_within_4_Å": {"columns": "the atom (and its neighbours), its distance from the defect in Å, its initial-state shift in r²SCAN, and the change in that from the perfect film, in eV", "rows": ["Zn 70 (3 O and 1 H, was 3 O) 1.69 1.45 0.68", "Ga 17 (4 O) 2.36 0.00 0.18", "O 109 (GaZn2) 2.52 -0.26 -0.02", "Zn 60 (4 O) 2.59 -0.31 0.20", "O 81 (Ga3Zn, was Ga3) 2.64 1.51 0.77", "O 119 (Ga2Zn2, was Ga2Zn) 2.68 0.89 1.15", "O 114 (Ga2Zn) 2.83 -0.06 0.08", "O 156 (Ga3) 2.89 0.53 0.17", "O 135 (Ga2Zn) 2.89 0.26 0.15", "O 137 (Ga2Zn) 3.01 0.18 0.08", "Ga 23 (4 O) 3.03 0.41 0.29", "O 93 (GaZn3, was Zn3) 3.10 0.62 1.14", "Ga 35 (4 O) 3.13 0.91 0.50", "Ga 30 (4 O) 3.20 -0.27 -0.01", "O 129 (GaZn2) 3.24 0.06 0.12", "O 76 (GaZn2) 3.28 -0.81 -0.07", "O 96 (GaZn2) 3.41 -0.37 0.24", "O 132 (GaZn2) 3.42 -0.47 0.03", "Zn 68 (4 O) 3.44 0.13 0.00", "O 107 (GaZn2) 3.44 -0.21 0.07", "Zn 47 (4 O) 3.44 -0.34 0.01", "Ga 18 (4 O) 3.57 0.18 0.37", "O 75 (GaZn2) 3.60 -0.14 -0.08", "O 149 (GaZn3) 3.60 1.04 0.44", "O 131 (Ga2Zn) 3.62 0.23 0.01", "O 150 (Ga2Zn2) 3.71 0.66 0.23", "Zn 63 (4 O) 3.74 0.42 0.68", "Zn 43 (4 O) 3.80 -0.36 0.00", "Ga 3 (4 O) 3.85 -0.25 -0.02", "Ga 24 (4 O) 3.85 -0.24 0.03", "O 158 (GaZn2) 3.85 -0.40 0.19", "O 118 (GaZn2) 3.86 -0.39 0.02", "Zn 44 (4 O) 3.91 -0.01 -0.09", "Zn 67 (4 O) 3.95 -0.31 -0.12", "Zn 53 (4 O, was 3 O) 3.96 0.31 -0.39", "Zn 71 (4 O) 3.97 0.03 0.27"]}, "initial-state_shifts_in_r²SCAN_of_the_cell's_88_O_other_than_a_hydroxyl's": {"mean_change_from_the_perfect_film_of_the_19_within_4_Å_eV": 0.25, "greatest_eV": {"here": 1.51, "at_the_same_sites_in_the_perfect_film": 1.25}, "number_over_+0.8_eV": {"here": 4, "at_the_same_sites_in_the_perfect_film": 1}}, "rough_addition_to_the_shifts_beside_the_defect_if_it_were_alone,_with_no_background_or_free_carriers,_as_a_point_charge_in_the_film's_calculated_static_permittivity_eV": 0.49, "mean_seconds_for_one_hole_on_16_vCPUs,_with_the_last_two_starting_from_r²SCAN's_orbitals": {"the start in PBEsol": 224, "r²SCAN": 278, "LAK": 303, "HSE06": 2566}, "run_times": ["r²SCAN ground state, with core levels and field gradients, in VASP, 2 runs (162 to 163 atoms): 664 to 818 s each on 16 vCPUs (AMD EPYC).", "single points with a core hole in r²SCAN, then LAK, then HSE06, in VASP, 2 runs (163 atoms): 3,291 to 3,454 s each on 16 vCPUs (AMD EPYC).", "LAK ground state, with core levels and field gradients, in VASP (163 atoms): 430 s on 16 vCPUs (Intel Xeon).", "HSE06 ground state, with core levels and field gradients, in VASP (163 atoms): 3,040 s on 16 vCPUs (AMD EPYC)."]}